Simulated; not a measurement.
{"material": "Pm-3m SrTl(110) on P6₃/mmc Ti₂AlC(0001)", "family": "joints between two conductors", "design": {"substrate": "Ti2AlC", "film": "SrTl", "fit": 1}, "method": "One abrupt interface between two stoichiometric slabs in vacuum, at 0 K, with the film strained to the substrate. Indices are on the axes of each space group's standard setting. Each crystal was relaxed beforehand in r²SCAN+rVV10 in VASP. The learned potential PET-MAD ranked its faces and endings, and with D3 chose the arrangement, and but for magnetic metals and some other magnets set the film's thinning and inner displacements and each slab's far face, which DFT holds as they are. r²SCAN+rVV10 in our DFT code (PAW, 480 eV, dipole correction) relaxed up to 6 Å on each side of the interface, and the same atoms of each slab alone, for up to three pairs of endings. The values are those of the pair with the highest work of separation less the cost of its two cuts, which is the potential's less what the bare slabs gain in DFT.", "check_against_measurements": {"summary": "The works were compared with published values for 30 pairs. The 6 pairs of solid elements, whose values rest on estimated surface energies, were 0.27 J/m² off (root mean square), but the 24 of a metal on a carbide, nitride or boride, mostly measured as liquid drops and then raised by 28% (the median by which the solid metals' calculated surface energies exceed their liquids' measured surface tensions), were 1.3 J/m² too high on average, and their differences hardly beat predicting none (1.15 against 1.26 J/m²). The work functions of 41 faces, nearly all of elements, were 0.31 eV off, and 0.11 eV too low on average. Works between other compounds, and the distance, are unchecked. About a fifth of the library was added after this comparison: most of its magnets, ordered alloys and semimetals, every crystal of over 24 atoms, and those with Pr, Nd or a noble gas.", "properties": {"work of separation": {"bar": "missed, with an error in a change of 1.18 J/m², against a bar of 0.45 and 1.44 for predicting no change", "least_change_taken_as_resolved": "1.45 J/m²"}, "contact potential": {"bar": "missed, with an error in a change of 0.41 eV, against a bar of 0.30 and 0.82 for predicting no change", "least_change_taken_as_resolved": "0.45 eV"}}}, "warnings": ["Nothing tests how far the two crystals would react in time, or whether this interface could be grown. Other faces, endings or oxygen contents can give very different values."], "substrate": {"formula": "Ti2AlC", "space_group": "P6_3/mmc", "lattice_lengths_A": [3.052, 3.052, 13.682], "face": "(0001)", "cells_in_the_ending": 1, "outer_planes_before_relaxing": "Ti, C at 1.1 Å, Ti at 2.3 Å", "on_the_relaxed_bare_face": "each element's outermost atom lies at a depth of 0.0 Å for Ti, 1.1 Å for C and 4.6 Å for Al", "bare_work_function_eV": 4.82}, "film": {"formula": "SrTl", "space_group": "Pm-3m", "lattice_lengths_A": [4.033, 4.033, 4.033], "face": "(110)", "cells_in_the_ending": 1, "outer_planes_before_relaxing": "SrTl, SrTl at 2.9 Å", "on_the_relaxed_bare_face": "each element's outermost atom lies at a depth of 0.0 Å for Sr and 0.3 Å for Tl", "note": "The lattice lengths are the unstrained crystal's, and the bare levels the strained film's.", "bare_work_function_eV": 3.13}, "fit": "4 cells of SrTl(110) on 11 of Ti₂AlC(0001), with [001] along [5-4-10], in 88.7 Å² and 128 atoms; the film is strained by +1.4% and −4.9% in the plane and +0.5% along its normal", "values": {"work_of_separation_J_per_m2": 2.34, "shortest_distance_across_A": 2.8, "contact_potential_eV": -1.69}, "standard_errors": {}, "definitions": {"work_of_separation_J_per_m2": "The energy to part the interface into two relaxed slabs, with the film still strained.", "shortest_distance_across_A": "The shortest distance between an atom of the substrate and one of the film.", "contact_potential_eV": "The film's work function less the substrate's, on the bare faces that join."}, "search": ["the learned potential PET-MAD, with D3's dispersion, relaxed 32 placings of 2 pairs of endings, and has a work of separation of 2.43 J/m² for this one", "Ti₂AlC ends, before relaxing and in one cell of its face, in Ti, C at 1.1 Å, Ti at 2.3 Å", "SrTl ends, before relaxing and in one cell of its face, in SrTl, SrTl at 2.9 Å"], "other_endings": ["in the same DFT with Ti₂AlC ending in Al, Ti at 2.3 Å, which ranks 0.89 J/m² behind: contact potential −1.17 eV and work of separation 1.47 J/m², with a bare work function of 4.30 eV for Ti₂AlC and Tl–Al nearest across (its joined cell's furthest atom, of Tl, moved 0.69 Å)"], "bonding": "shortest distance across 2.80 Å (Tl–Ti, the film's atom first); contacts within 1.17 times their covalent radii and 0.7 Å of both atoms' shortest: Tl–Ti 11.3 per nm² at 2.80–3.37 Å, Sr–Ti 6.8 per nm² at 3.28–3.75 Å", "structure": {"cell_A": [[-1.526, 7.929, 0.0], [-10.682, -2.643, 0.0], [0.0, 0.0, 40.32]], "symbols": "Al Ti C Ti Al Ti C Ti Al Ti C Ti Al Ti C Ti Al Ti C Ti Al Ti C Ti Al Ti C Ti Al Ti C Ti Al Ti C Ti Al Ti C Ti Al Ti C Ti Al Ti C Ti Al Ti C Ti Al Ti C Ti Al Ti C Ti Al Ti C Ti Al Ti C Ti Al Ti C Ti Al Ti C Ti Al Ti C Ti Al Ti C Ti Al Ti C Ti Sr Tl Sr Tl Sr Tl Sr Tl Sr Tl Sr Tl Sr Tl Sr Tl Sr Tl Sr Tl Sr Tl Sr Tl Sr Tl Sr Tl Sr Tl Sr Tl Sr Tl Sr Tl Sr Tl Sr Tl", "substrate_atoms": 88, "positions_from_the_learned_potential_A": [[-9.15, 1.76, 7.2], [-7.63, 0.88, 9.43], [-9.15, -0.0, 10.6], [-9.15, 1.76, 11.74], [-7.63, 0.88, 13.99], [-9.15, 1.75, 16.24], [-9.14, -0.01, 17.37], [-7.6, 0.87, 18.53], [-10.68, 4.4, 7.2], [-9.15, 3.52, 9.43], [-10.68, 2.64, 10.6], [-10.68, 4.4, 11.74], [-9.16, 3.52, 13.99], [-10.69, 4.39, 16.25], [-10.68, 2.63, 17.4], [-9.14, 3.49, 18.52], [-6.1, 1.76, 7.2], [-4.58, 0.88, 9.43], [-6.1, -0.0, 10.6], [-6.1, 1.76, 11.74], [-4.58, 0.88, 13.99], [-6.1, 1.76, 16.24], [-6.11, -0.02, 17.37], [-4.61, 0.88, 18.54], [-7.62, 4.4, 7.2], [-6.1, 3.52, 9.43], [-7.63, 2.64, 10.6], [-7.63, 4.4, 11.74], [-6.1, 3.52, 13.99], [-7.63, 4.4, 16.23], [-7.61, 2.64, 17.38], [-6.09, 3.55, 18.5], [-7.62, -0.88, 7.2], [-7.63, 6.17, 9.43], [-9.15, 5.29, 10.6], [-7.63, -0.88, 11.74], [-7.63, 6.17, 13.99], [-7.63, -0.9, 16.24], [-9.16, 5.26, 17.38], [-7.65, 6.14, 18.5], [-3.05, 1.76, 7.2], [-1.52, 0.88, 9.43], [-3.05, -0.0, 10.6], [-3.05, 1.76, 11.74], [-1.53, 0.88, 13.99], [-3.06, 1.77, 16.24], [-3.06, 0.02, 17.39], [-1.54, 0.91, 18.52], [-4.57, 4.4, 7.2], [-3.05, 3.52, 9.43], [-4.58, 2.64, 10.6], [-4.58, 4.4, 11.74], [-3.05, 3.52, 13.99], [-4.57, 4.41, 16.25], [-4.57, 2.65, 17.4], [-3.03, 3.54, 18.55], [-4.57, -0.88, 7.2], [-4.58, 6.17, 9.43], [-6.1, 5.29, 10.6], [-4.58, -0.88, 11.74], [-4.58, 6.17, 13.99], [-4.58, -0.88, 16.24], [-6.1, 5.29, 17.38], [-4.59, 6.2, 18.53], [-10.68, -0.88, 7.2], [-9.15, -1.76, 9.43], [-12.21, 5.29, 10.6], [-10.68, -0.88, 11.74], [-9.16, -1.76, 13.99], [-10.68, -0.9, 16.24], [-1.53, 7.91, 17.41], [-9.17, -1.78, 18.54], [-1.52, 4.4, 7.2], [-10.68, 0.88, 9.43], [-1.52, 2.64, 10.6], [-1.52, 4.4, 11.74], [-10.68, 0.88, 13.99], [-1.53, 4.41, 16.25], [-1.52, 2.64, 17.39], [-10.65, 0.84, 18.51], [-3.05, 7.05, 7.2], [-1.52, 6.17, 9.43], [-3.05, 5.29, 10.6], [-3.05, 7.05, 11.74], [-1.53, 6.17, 13.99], [-3.05, 7.05, 16.25], [-3.05, 5.3, 17.39], [-1.53, 6.15, 18.55], [-5.62, -1.14, 33.12], [-3.33, 1.5, 32.72], [-2.95, -0.48, 29.95], [-6.0, 0.84, 30.28], [-5.62, -1.14, 27.16], [-3.33, 1.5, 27.16], [-2.95, -0.48, 24.34], [-6.01, 0.84, 24.46], [-5.36, -1.05, 21.56], [-3.33, 1.81, 20.99], [-0.28, 0.18, 33.12], [-8.67, 0.18, 32.72], [-8.29, -1.81, 29.95], [-0.66, 2.16, 30.28], [-0.28, 0.18, 27.16], [-8.67, 0.18, 27.16], [-8.3, -1.79, 24.18], [-0.66, 2.17, 24.44], [-0.53, 0.11, 21.58], [-8.66, -0.12, 21.02], [-6.38, 2.82, 33.12], [-4.09, 5.47, 32.72], [-3.71, 3.48, 29.95], [-6.76, 4.8, 30.28], [-6.38, 2.83, 27.16], [-4.09, 5.47, 27.16], [-3.71, 3.46, 24.16], [-6.77, 4.81, 24.44], [-6.66, 2.74, 21.56], [-4.04, 5.01, 21.03], [-1.04, 4.14, 33.12], [-9.43, 4.14, 32.72], [-9.05, 2.16, 29.95], [-1.42, 6.12, 30.28], [-1.04, 4.15, 27.16], [-9.43, 4.15, 27.16], [-9.05, 2.17, 24.34], [-1.43, 6.12, 24.46], [-11.49, 1.58, 21.56], [-9.53, 4.63, 21.03]], "relaxed_positions_A": [[-9.15, 1.76, 7.2], [-7.63, 0.88, 9.43], [-9.15, -0.0, 10.6], [-9.15, 1.76, 11.74], [-7.63, 0.88, 13.99], [-9.15, 1.75, 16.25], [-9.15, -0.02, 17.4], [-7.61, 0.87, 18.52], [-10.68, 4.4, 7.2], [-9.15, 3.52, 9.43], [-10.68, 2.64, 10.6], [-10.68, 4.4, 11.74], [-9.16, 3.52, 13.99], [-10.69, 4.39, 16.27], [-10.69, 2.62, 17.42], [-9.15, 3.49, 18.52], [-6.1, 1.76, 7.2], [-4.58, 0.88, 9.43], [-6.1, -0.0, 10.6], [-6.1, 1.76, 11.74], [-4.58, 0.88, 13.99], [-6.1, 1.76, 16.25], [-6.11, -0.02, 17.4], [-4.6, 0.88, 18.54], [-7.62, 4.4, 7.2], [-6.1, 3.52, 9.43], [-7.63, 2.64, 10.6], [-7.63, 4.4, 11.74], [-6.1, 3.52, 13.99], [-7.63, 4.39, 16.25], [-7.62, 2.63, 17.42], [-6.08, 3.54, 18.52], [-7.62, -0.88, 7.2], [-7.63, 6.17, 9.43], [-9.15, 5.29, 10.6], [-7.63, -0.88, 11.74], [-7.63, 6.17, 13.99], [-7.64, -0.9, 16.25], [-9.17, 5.27, 17.42], [-7.65, 6.14, 18.52], [-3.05, 1.76, 7.2], [-1.52, 0.88, 9.43], [-3.05, -0.0, 10.6], [-3.05, 1.76, 11.74], [-1.53, 0.88, 13.99], [-3.06, 1.77, 16.26], [-3.06, 0.01, 17.42], [-1.55, 0.89, 18.53], [-4.57, 4.4, 7.2], [-3.05, 3.52, 9.43], [-4.58, 2.64, 10.6], [-4.58, 4.4, 11.74], [-3.05, 3.52, 13.99], [-4.57, 4.41, 16.26], [-4.57, 2.65, 17.42], [-3.04, 3.53, 18.57], [-4.57, -0.88, 7.2], [-4.58, 6.17, 9.43], [-6.1, 5.29, 10.6], [-4.58, -0.88, 11.74], [-4.58, 6.17, 13.99], [-4.58, -0.88, 16.25], [-6.11, 5.29, 17.41], [-4.59, 6.19, 18.53], [-10.68, -0.88, 7.2], [-9.15, -1.76, 9.43], [-12.21, 5.29, 10.6], [-10.68, -0.88, 11.74], [-9.16, -1.76, 13.99], [-10.68, -0.9, 16.26], [-1.53, 7.91, 17.44], [-9.16, -1.78, 18.56], [-1.52, 4.4, 7.2], [-10.68, 0.88, 9.43], [-1.52, 2.64, 10.6], [-1.52, 4.4, 11.74], [-10.68, 0.88, 13.99], [-1.53, 4.4, 16.26], [-1.53, 2.64, 17.42], [-10.66, 0.84, 18.52], [-3.05, 7.05, 7.2], [-1.52, 6.17, 9.43], [-3.05, 5.29, 10.6], [-3.05, 7.05, 11.74], [-1.53, 6.17, 13.99], [-3.05, 7.05, 16.26], [-3.06, 5.29, 17.42], [-1.53, 6.14, 18.55], [-5.62, -1.14, 33.26], [-3.33, 1.5, 32.85], [-2.95, -0.48, 30.09], [-6.0, 0.84, 30.42], [-5.62, -1.14, 27.3], [-3.33, 1.5, 27.3], [-2.95, -0.48, 24.44], [-6.0, 0.85, 24.58], [-5.37, -1.03, 21.65], [-3.33, 1.82, 21.02], [-0.28, 0.18, 33.26], [-8.67, 0.18, 32.85], [-8.29, -1.81, 30.09], [-0.66, 2.16, 30.42], [-0.28, 0.18, 27.3], [-8.67, 0.18, 27.3], [-8.29, -1.78, 24.23], [-0.66, 2.15, 24.57], [-0.54, 0.07, 21.67], [-8.65, -0.14, 21.03], [-6.38, 2.82, 33.26], [-4.09, 5.47, 32.85], [-3.71, 3.48, 30.09], [-6.76, 4.8, 30.42], [-6.38, 2.82, 27.3], [-4.09, 5.47, 27.3], [-3.71, 3.47, 24.2], [-6.76, 4.81, 24.58], [-6.64, 2.75, 21.66], [-4.0, 5.04, 21.05], [-1.04, 4.14, 33.26], [-9.43, 4.14, 32.85], [-9.05, 2.16, 30.09], [-1.42, 6.12, 30.42], [-1.04, 4.15, 27.3], [-9.43, 4.15, 27.3], [-9.05, 2.16, 24.44], [-1.42, 6.13, 24.59], [-11.45, 1.57, 21.67], [-9.53, 4.59, 21.06]], "largest_force_eV_per_A": 0.016}, "run_times": ["structure search with the learned potential PET-MAD and D3 (128 atoms): 102 s on 16 vCPUs (Intel Xeon).", "r²SCAN+rVV10 relaxation of a slab in our DFT code, 4 runs (88 to 128 atoms): 67 to 290 s each on 16 vCPUs (AMD EPYC, Intel Xeon).", "r²SCAN+rVV10 single point of a slab in our DFT code, 5 runs (40 to 128 atoms): 37 to 335 s each on 16 vCPUs (AMD EPYC, Intel Xeon).", "r²SCAN+rVV10 relaxation of a slab in our DFT code (40 atoms): 46 s on 16 vCPUs (AMD EPYC)."]}